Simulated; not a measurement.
{"formula": "K6Ti2O7", "space_group": "P2_1/c", "property": "relaxed structure and formation energy", "method": {"name": "r²SCAN", "program": "dft", "known_error": "On oxides and halides in our tests, it missed measured formation enthalpies by 0.07 eV per atom and volumes by 1% on average. Its competing phases and elements may have used any of our builds. Put on one zero, their energies agreed within 0.13 meV per atom in nine of ten, but about one magnetic run in fifty ended in another state."}, "notes": ["A learned potential took the relaxation's first steps, and DFT finished it. No distortion of lower symmetry was looked for, except any that an order of spins or orbitals brings, so the crystal may be unstable against one.", "The hull is built from a list of measured and predicted phases of these elements, in the same method. Most of those were relaxed by a learned potential and then loosely by DFT, which in a few left the potential's cell as it was.", "In our tests the cohesive energies of 22 transition metals missed by 0.4 eV per atom on average, and a compound carries its elements' errors in proportion.", "A label such as K1 counts that element's sites, in the structure's order.", "The formation energy is relative to bcc K, ω-Ti (lower in r²SCAN than its usual form) and O₂ molecules.", "In a wide-gap oxide of Ti, V, Nb, Ta, Mo or W, the gap in r²SCAN is typically 0 to 15% below the measured edge of absorption, by our tests."], "structure": {"cell": {"a": 6.552, "b": 9.267, "c": 11.287, "beta": 123.36}, "sites": [["K", "4e", 0.09, 0.2047, 0.2187], ["K", "4e", 0.2948, 0.526, 0.0455], ["K", "4e", 0.4428, 0.1562, 0.067], ["Ti", "4e", 0.1914, 0.6447, 0.6337], ["O", "2a", 0, 0, 0], ["O", "4e", 0.0013, 0.1986, 0.4275], ["O", "4e", 0.2618, 0.5969, 0.8065], ["O", "4e", 0.4655, 0.6745, 0.6356]], "relaxed_in": "r²SCAN", "before_relaxation": {"source": "a calculated one from the Materials Project", "space_group": "Pc", "cell": {"a": 6.643, "b": 9.39, "c": 11.456, "beta": 123.37}, "sites": [["K", "2a", 0, 0.0426, 0], ["K", "2a", 0.185, 0.4543, 0.4407], ["K", "2a", 0.3869, 0.2252, 0.7657], ["K", "2a", 0.5354, 0.4054, 0.2849], ["K", "2a", 0.6491, 0.0913, 0.1532], ["K", "2a", 0.8002, 0.279, 0.6756], ["Ti", "2a", 0.2823, 0.1055, 0.3527], ["Ti", "2a", 0.9001, 0.3928, 0.086], ["O", "2a", 0.0825, 0.2443, 0.2156], ["O", "2a", 0.0971, 0.0538, 0.7972], ["O", "2a", 0.097, 0.4527, 0.6507], ["O", "2a", 0.3547, 0.157, 0.5246], ["O", "2a", 0.5546, 0.0782, 0.3533], ["O", "2a", 0.6274, 0.4241, 0.0836], ["O", "2a", 0.8287, 0.3488, 0.9128]]}}, "values": {"formation_energy_eV_per_atom": -2.423, "energy_above_hull_meV_per_atom": 3, "cohesive_energy_eV_per_atom": 4.71, "band_gap_eV": 4.12, "gap_is_direct": true, "least_direct_gap_eV": 4.12, "density_g_per_cm3": 2.57, "volume_Å3_per_atom": 19.08, "magnetic_order": "none", "dimensions_of_bonding": 3, "is_polar": false, "nearest_neighbours_Å": {"Ti–O": 1.8, "K–O": 2.64}, "neighbours": {"K1": "6 O at 2.68 to 3.14 Å [1 more O at 3.65 Å]", "K2": "6 O (5 at 2.64 to 2.96 and 1 at 3.56 Å), 1 Ti at 3.39 Å and 4 K at 3.40 to 3.63 Å", "K3": "6 O at 2.67 to 3.45 Å and 3 Ti (1 at 3.41, 1 at 3.47 and 1 at 3.52 Å) [1 more O at 3.70 Å]", "Ti": "4 O (2 at 1.80, 1 at 1.81 and 1 at 1.89 Å) [TiO₄ tetrahedron, angles 104 to 111°]", "O1": "2 Ti at 1.89 Å (180° apart) and 4 K (2 at 2.91 and 2 at 2.94 Å)", "O2": "1 Ti at 1.80 Å and 5 K (4 at 2.64 to 2.77 and 1 at 3.14 Å)", "O3": "1 Ti at 1.80 Å and 5 K at 2.67 to 2.97 Å", "O4": "1 Ti at 1.81 Å and 7 K at 2.67 to 3.65 Å"}, "shortest_distances_of_other_pairs_Å": {"Ti–Ti": 3.78}, "lowest_mixture_of_other_formulas": [{"formula": "K4TiO4", "space_group": "P-1", "share_of_atoms": 0.6, "formation_energy_eV_per_atom": -2.273, "structure_is_from": "the Materials Project"}, {"formula": "K2TiO3", "space_group": "Cmcm", "share_of_atoms": 0.4, "formation_energy_eV_per_atom": -2.655, "structure_is_from": "the Materials Project"}], "energy_above_that_mixture_meV_per_atom": 3}, "measured": ["Measured at an unlisted temperature: a = 6.583 Å, b = 9.303 Å, c = 11.270 Å and β = 123.60° (Kissel and Hoppe, Journal of the Less-Common Metals 158, 327, 1990; COD 1540254). The relaxed volume is 0.4% smaller. In the measured cell, the relaxed fractional coordinates put every atom within 0.08 Å of its measured place.", "Measured: volume 19.16 Å³/atom (diffraction)."], "notes_on_the_results": {"notes": ["The crystal's relaxation began in space group Pc with 30 atoms in the primitive cell, and ended within 0.03 Å of the higher symmetry of space group P2_1/c.", "Through its 4 O, Ti shares a corner with 1 Ti (Ti–O–Ti 180°). That count leaves out K.", "Learned potentials relaxed some other structures of this formula and put them higher, and DFT didn't calculate them. The nearest is in space group P1, and is estimated to lie about 65 meV per atom higher.", "The relaxed crystal is itself among the listed phases, one from the Materials Project, and the Materials Project or the COD lists a sample in its space group.", "No moments survive from a start with parallel spins.", "The band gap is direct, at Γ. The valence bands are as high at a point near k = (0.25, 0, 0.08), to within 0.01 eV. Here k is in the reciprocal axes of the conventional cell."]}, "run_times": {"relaxation_and_ground_state": ["The learned potential PET-MAD, first guess at the structure, which DFT may not use (30 atoms): 13 s on 4 vCPUs (Intel Xeon).", "r²SCAN single point (30 atoms, 16 k-points, spin-polarised): 22 s on 16 vCPUs (AMD EPYC).", "r²SCAN relaxation, 2 runs (30 atoms): 21 s (16 k-points, 6 steps) and 42 s (72 k-points, 2 steps) on 16 vCPUs (AMD EPYC).", "r²SCAN single point with band energies, 2 runs (30 atoms, 16 k-points): 13 s (bands at 15 k-points) and 52 s (bands at 57 k-points) on 16 vCPUs.", "Together these used 41 vCPU-minutes."]}}